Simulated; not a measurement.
{"material": "amorphous Sn₇₁Hf₂₉ oxide", "family": "amorphous oxide semiconductors", "design": {"base": "Sn", "second": "Hf", "second_percent": 29, "third": null, "third_percent": 0, "fourth": null, "fourth_percent": 0}, "nominal_atomic_percent": {"Hf": 9.67, "O": 66.67, "Sn": 23.67}, "method": "The learned potential PET-MAD-S 1.6 cooled 6 melts of about 102 atoms (starting temperature 3800 to 4500 K) at 86 to 250 K/ps, with its pressure corrected to DFT's, to 45% of their starting temperature, and then to 300 K in a few ps. r²SCAN+rVV10 then relaxed each glass's atoms and volume at 0 K. Springs kept the hot anions from pairing. So fast a quench leaves more disorder than a real glass has, and the composition may really crystallise or unmix. VASP then calculated the cells in r²SCAN+rVV10 at one k-point, without spin. A cell counts as relaxed if no force is over 0.15 eV/Å. A learned potential proposes how the ions follow a strain or a field, and directions in which it slides are pinned. That can leave one cell's modulus a fifth too high. The moduli are Voigt's averages, an upper bound. Neighbours are counted within 1.32 times the cation's usual distance to its three nearest anions, and their means are over the cations. The mean bond length averages each kind of bond's median. The formation energy is from the elements' crystals and molecules, whose runs had their own cutoff and k-meshes, with no correction. The electrons' responses are plain r²SCAN's. ε∞ is from our DFT code, by perturbation theory on a 3×3×3 mesh, with the cells as VASP had relaxed them. The ions' part of κ is VASP's, with Born charges from a finite field at one k-point. The spectrum is VASP's, of independent electrons on a 3×3×3 mesh, with the empty bands raised by HSE06's shift. Tauc's line is fitted where α is 30,000 to 200,000 per cm, and no gap is given where it ends well below the cells' lowest transitions. The index is at 633 nm, from our DFT code's ε∞, with that spectrum's dispersion.", "check_against_measurements": {"summary": "Against measurements on dense films and bulk glasses of oxides and oxynitrides, this method's mean error, and its root-mean-square error in a change, were: density 1% low and 5% (45 cases); Young's modulus 18% low and 21% (29 cases); index 1% high and 3% (34 cases); dielectric constant κ 3% low and 37% (76 cases); Tauc gap 13% low and 23% (31 cases, and 1 with no value). Over amorphous materials of all sorts, they were 1% high and 2% for 50 bond lengths, and 1% high and 13% for 53 coordination numbers. No formation energy or thermal conductivity was compared. Those cases had ε∞ from VASP's finite field at one k-point, so the index and κ with our DFT code's ε∞ haven't been compared with measurements.", "properties": {"density": {"bar": "met", "least_change_taken_as_resolved": "12%"}, "Young's modulus": {"bar": "missed, with an error in a change of 21% (23% among films), against a bar of 11% and 64% for predicting no change", "least_change_taken_as_resolved": "26%"}, "refractive index": {"bar": "missed, with an error in a change of 4.1% among films, against a bar of 3.5% and 19% for predicting no change", "least_change_taken_as_resolved": "7%"}, "dielectric constant κ": {"bar": "missed, with an error in a change of 37% (45% among films), against a bar of 15% and 90% for predicting no change", "least_change_taken_as_resolved": "57%"}, "mean bond length": {"bar": "missed, with an error in a change of 2.7% among films, against a bar of 2% and 22% for predicting no change", "least_change_taken_as_resolved": "4%"}, "mean coordination number": {"bar": "missed, with an error in a change of 13% (15% among films), against a bar of 10% and 69% for predicting no change", "least_change_taken_as_resolved": "17%"}}}, "density_g_per_cm3": {"mean": 7.34, "standard_error": 0.043, "cells": 6}, "youngs_modulus_gpa": {"mean": 123.314, "standard_error": 2.89, "cells": 5}, "refractive_index": {"mean": 2.105, "standard_error": 0.009, "cells": 4}, "static_dielectric_constant": {"mean": 16.226, "standard_error": 0.568, "cells": 4}, "mean_coordination": {"mean": 6.089, "standard_error": 0.041, "cells": 6}, "mean_bond_length_angstrom": {"mean": 2.08, "standard_error": 0.003, "cells": 6}, "formation_energy_ev_per_atom": {"mean": -2.3, "standard_error": 0.009, "cells": 6}, "reuss_lower_bound_on_youngs_modulus_gpa": 99.064, "neighbours": {"Hf": {"O": {"number": 6.576, "median_distance_angstrom": 2.123}}, "O": {"Hf": {"number": 0.956, "median_distance_angstrom": 2.123}, "Sn": {"number": 2.089, "median_distance_angstrom": 2.061}}, "Sn": {"O": {"number": 5.889, "median_distance_angstrom": 2.061}}}, "notes_on_the_results": {"remarks": ["1 of the 6 melts showed Bragg peaks at first, and ended amorphous only when cooled again, faster.", "Cell 1 gave no elastic constants. They came out unstable, which this method's noise can cause.", "HSE06's highest filled and lowest empty levels at Γ, which may be a defect's, lie 2.89, 2.95, 3.04, 2.94 eV apart in the cells. It puts the six levels on each side of the gap 1.12 eV further apart, on average, than r²SCAN does.", "No Tauc gap is given, since the fitted line ends below the cells' lowest transitions.", "The cells' own indices are 2.132, 2.094, 2.099, 2.093, and those cells' mean density is 7.315 g/cm³."]}, "run_times": ["r²SCAN response to a field in our DFT code, 4 runs (99 to 102 atoms): 32 to 34 s each on one H100."]}